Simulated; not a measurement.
{"formula": "HfTiSn", "space_group": "P6_3/mmc", "property": "relaxed structure and formation energy", "method": {"name": "r²SCAN", "program": "dft", "known_error": "On alloys and other crystals with few anions or none in our tests, it missed measured formation enthalpies by 0.05 eV per atom and volumes by 1.5% on average. Its competing phases and elements may have used any of our builds. Put on one zero, their energies agreed within 0.13 meV per atom in nine of ten, but about one magnetic run in fifty ended in another state."}, "notes": ["A learned potential took the relaxation's first steps, and DFT finished it. No distortion of lower symmetry was looked for, except any that an order of spins or orbitals brings, so the crystal may be unstable against one.", "The values with spin–orbit coupling rest on a further run, with no atom moved and the spins started along c. All the others leave it out.", "The hull is built from a list of measured and predicted phases of these elements, in the same method. Most of those were relaxed by a learned potential and then loosely by DFT, which in a few left the potential's cell as it was.", "In our tests the cohesive energies of 22 transition metals missed by 0.4 eV per atom on average, and a compound carries its elements' errors in proportion.", "The formation energy is relative to hcp Hf, ω-Ti (lower in r²SCAN than its usual form) and grey Sn.", "Our list of phases has no other structure of this formula, so none was compared.", "r²SCAN puts grey tin, the reference for Sn, about 0.1 eV per atom too far below white tin, the metal (against the real difference in Mehl et al., arXiv:2010.07168). So a metal's formation energy can be about 0.1 eV too high for each Sn atom, as our fit to measured intermetallics also finds, with a wide scatter. That changes its energy above the hull only where elemental Sn is a competing phase."], "caution": "Some of these results are doubtful; see the notes after them.", "structure": {"cell": {"a": 4.827, "c": 5.838}, "sites": [["Hf", "2a", 0, 0, 0], ["Ti", "2c", "1/3", "2/3", 0.25], ["Sn", "2d", "1/3", "2/3", 0.75]], "relaxed_in": "r²SCAN", "before_relaxation": {"source": "a calculated one from the Alexandria database", "space_group": "P6_3/mmc", "cell": {"a": 4.84, "c": 5.866}, "sites": [["Hf", "2a", 0, 0, 0], ["Ti", "2c", "1/3", "2/3", 0.25], ["Sn", "2d", "1/3", "2/3", 0.75]]}}, "values": {"formation_energy_eV_per_atom": -0.381, "energy_above_hull_meV_per_atom": 52, "cohesive_energy_eV_per_atom": 5.15, "band_gap_eV": 0.0, "states_at_fermi_level_per_eV_per_atom": 0.22, "unenhanced_sommerfeld_coefficient_mJ_per_K2_per_mol_of_atoms": 0.51, "density_g_per_cm3": 9.73, "volume_Å3_per_atom": 19.63, "magnetic_order": "antiferromagnetic", "kind_of_order_is_decided_in_this_method": false, "net_moment_μB_per_formula_unit": 0.0, "formation_energy_with_spin_orbit_eV_per_atom": -0.379, "band_gap_with_spin_orbit_eV": 0.0, "states_at_fermi_level_with_spin_orbit_per_eV_per_atom": 0.2, "dimensions_of_bonding": 3, "is_polar": false, "nearest_neighbours_Å": {"Ti–Sn": 2.79, "Hf–Hf": 2.92}, "neighbours": {"Hf": "2 Hf at 2.92 Å, 6 Sn at 3.15 Å and 6 Ti at 3.15 Å", "Ti": "5 Sn (3 at 2.79 and 2 at 2.92 Å) and 6 Hf at 3.15 Å", "Sn": "5 Ti (3 at 2.79 and 2 at 2.92 Å) and 6 Hf at 3.15 Å"}, "lowest_mixture_of_other_formulas": [{"formula": "Hf3Ti2Sn3", "space_group": "P6_3/mcm", "share_of_atoms": 0.762, "formation_energy_eV_per_atom": -0.482, "structure_is_by_analogy": true}, {"formula": "Ti3Sn", "space_group": "Pm-3n", "share_of_atoms": 0.191, "formation_energy_eV_per_atom": -0.344, "structure_is_by_analogy": true}, {"formula": "Hf", "share_of_atoms": 0.048}], "energy_above_that_mixture_meV_per_atom": 52}, "notes_on_the_results": {"notes": ["The states at the Fermi level are averaged over about 0.1 eV. Its bands overlap so little that this average may be what gives it most of them, so they and the Sommerfeld coefficient are only rough.", "The magnetic order is undecided, since the lowest states are too close to rank with confidence. Only some starts reach its moments, and DFT often gives such a metal moments that the real one lacks, so this one's may not be real.", "It has no gap, as the valence and conduction bands overlap, by at least 0.19 eV.", "With spin–orbit coupling it has no gap, as the valence and conduction bands overlap by at least 0.18 eV. Without it there is none, as they overlap by at least 0.19 eV. The two overlaps come from different k-points, so a change in them needn't all be the coupling's."]}, "run_times": {"relaxation_and_ground_state": ["The learned potential PET-MAD, first guess at the structure, which DFT may not use (6 atoms): 9 s on 4 vCPUs (Intel Xeon).", "r²SCAN single point, 10 runs: from 6 s (6 atoms, 384 k-points, light settings) to 34 s (6 atoms, 900 k-points, spin-polarised) on 4 vCPUs (AMD EPYC), summing to 2.0 min.", "r²SCAN single point, 3 runs (12 atoms, 192 k-points, spin-polarised, light settings): 12 to 16 s each on 16 vCPUs (AMD EPYC), summing to 41 s.", "r²SCAN relaxation, 2 runs (6 atoms, 448 k-points, 4 steps): 11 to 13 s each on 4 vCPUs (AMD EPYC).", "r²SCAN relaxation (6 atoms, 900 k-points, spin-polarised, 4 steps): 43 s on 16 vCPUs (AMD EPYC).", "r²SCAN single point with band energies, 2 runs (6 atoms, 900 k-points, spin-polarised): 19 s (bands at 162 k-points) and 26 s (bands at 495 k-points) on 16 vCPUs (AMD EPYC).", "r²SCAN single point with band energies, 2 runs (6 atoms, 900 k-points, spin-polarised): 41 s (bands at 48 k-points) and 49 s (bands at 42 k-points) on 4 vCPUs (AMD EPYC).", "r²SCAN single point with density of states (6 atoms, 180 k-points, 1,440-point k-mesh for the density of states, spin-polarised): 81 s on 4 vCPUs (AMD EPYC).", "r²SCAN+SOC single point with density of states (6 atoms, 180 k-points, 1,440-point k-mesh for the density of states): 90 s on 16 vCPUs (AMD EPYC).", "r²SCAN+SOC single point with band energies (6 atoms, 180 k-points, bands at 11 k-points): 26 s on 4 vCPUs (AMD EPYC).", "Together these used 82 vCPU-minutes."]}}